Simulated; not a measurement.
{"formula": "Mn2VO5", "space_group": "C2/c", "property": "Bader charges", "method": {"name": "r²SCAN+U (U = 1.7 eV on Mn and 1 eV on V), with Bader's analysis of the density", "program": "our DFT code", "known_error": "In our tests on over 100 crystals, our DFT code's and VASP's mean charges of an element differed by 0.01 e in the median, and by about 0.3 e at most, in perchlorates, where our DFT code's match a calculation with all the electrons."}, "notes": ["Sites are numbered by element in the order of the structure's list, and are given only where an element's atoms differ by 0.05 e or more.", "A Bader charge is not an oxidation state: in a salt it's usually smaller, and in an alloy it also counts how the atoms share the space.", "Our own script averages the atoms' charges, and gives any maximum of the density on a bond between two like atoms of a non-metal or metalloid to those atoms.", "The remaining notes are on the crystal's structure and ground state.", "In our tests on oxides, the gap in r²SCAN with a U missed measured ones by 0.5 eV on average, and was about as often too wide as too narrow.", "r²SCAN+U can choose the wrong magnetic order, or give one to a crystal that really has none."], "structure": {"cell": {"a": 7.706, "b": 8.265, "c": 7.169, "beta": 120.38}, "sites": [["Mn", "4a", 0, 0, 0], ["Mn", "4c", 0.25, 0.25, 0], ["V", "4e", 0, 0.3857, 0.25], ["O", "4e", 0, 0.9052, 0.25], ["O", "8f", 0.0181, 0.2627, 0.072], ["O", "8f", 0.2086, 0.4884, 0.8657]], "relaxed_in": "r²SCAN+U (U = 1.7 eV on Mn and 1 eV on V)", "starting_structure": "a calculated one from the Alexandria database"}, "values": {"mean_charges_e": {"Mn": 1.74, "V": 2.29, "O": -1.15}, "charges_of_unlike_sites_e": {"Mn1": 1.86, "Mn2": 1.62, "O1": -1.22, "O2": -1.12, "O3": -1.15}, "mean_basin_volumes_Å3": {"Mn": 9.2, "V": 7.6, "O": 14.5}}, "ground_state": {"method": "r²SCAN+U", "program": "our DFT code", "energy_above_hull_meV_per_atom": 35, "magnetic_order": "antiferromagnetic"}, "run_times": {"this_property": ["Our DFT code, r²SCAN+U single point with Bader charges (16 atoms, 180 k-points, spin-polarised): 55 s on 16 vCPUs (AMD EPYC)."]}}